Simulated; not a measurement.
{"series": "Ca through openings in monolayer GaS", "what_changes": "the opening", "about": "These values are gathered from the members' own records, and the series may have further members that aren't given here. A pair of members is compared in the methods that have both. The methods disagree on it if two put it in opposite orders, each by more than any stated margin, and it's otherwise too close to tell if one is within that margin. Signs are counted likewise. A percentage is null where the mean size is within the margin. Agreement between methods doesn't show that they're right.", "quantities": [{"quantity": "the barrier for one neutral atom to pass through, from where it lands on the upper face (0 where it falls into the opening; a low one can hide a deep trap, as it leaves out the energy to get away), in eV", "methods_and_checks": ["Plane-wave PAW DFT in our DFT code, on a neutral, free-standing sheet. r²SCAN+rVV10 (in TaS₂ and NbS₂, rev-vdW-DF2) relaxed the minima and paths, which the learned potential PET-MAD-S 1.6 proposed, and the other functionals are single points at its structures. The barriers are unchecked, as we found no measured one for a metal's passage through a known opening. Against related measurements, mostly on supported sheets or bulk crystals, r²SCAN+rVV10 missed two of our marks. Taking a top under the free atom's energy plus 0.3 eV as passable, it gave 4 of 5 reported outcomes (3 of them inferred with DFT's help), but not the only one that was blocked, Au at bilayer silica. For K on graphene it gave a binding 46% (0.46 eV) stronger, and a height just over 7% lower, than those on graphite, against marks of 25% and 7%. It met our marks on 6 bond lengths in graphene's holes (1.2% off on average; 4 are EXAFS fits of N-doped carbon powders) and on adatoms' sites and magnetism (5 of 6 right, but not Co's site). The search can miss a lower path or minimum. A second one, with other random starts and twice the effort, moved 5 of 58 random cases' barriers by over 0.1 eV: one down by 0.4 eV (53%), and four up by 8 to 14%. Another learned potential led DFT to a barrier over 0.1 eV lower in 2 of 27 (by 4 to 5%), and to such a deeper minimum in 1 of 28 (by 7% of its binding). Cells about twice as large moved 10 barriers by 0.05 eV on average (1.5% of their mean, but 45% of the smallest), and their binding energies by up to 7%, though the cases that depend most on the k-mesh weren't among them. In 4 cases VASP, on the same structures, differed by up to 0.02 eV in the barrier (at most 8%) and up to 0.13 eV in the binding energy (29% of that one)."], "members": [{"member": "no defect", "r²SCAN+rVV10": 2.43, "HSE06+rVV10": 2.45, "rev-vdW-DF2": 2.47, "RPBE": 2.8}, {"member": "one S vacancy in the upper face", "r²SCAN+rVV10": 1.96, "HSE06+rVV10": 1.97, "rev-vdW-DF2": 1.92, "RPBE": 2.15}], "agreement": {"margin": 0.1, "all methods": {"on_each_member's_sign": {"agree": 2, "disagree": 0}, "on_each_pair's_order": {"agree": 1, "disagree": 0}}, "HSE06+rVV10 against r²SCAN+rVV10": {"on_each_member's_sign": {"agree": 2, "disagree": 0}, "on_each_pair's_order": {"agree": 1, "disagree": 0}, "mean_difference": 0.015, "mean_absolute_difference_as_percent_of_the_mean_size": 0.7, "mean_absolute_difference_in_changes_between_members_as_percent_of_their_mean_size": 2.1}, "rev-vdW-DF2 against r²SCAN+rVV10": {"on_each_member's_sign": {"agree": 2, "disagree": 0}, "on_each_pair's_order": {"agree": 1, "disagree": 0}, "mean_difference": 0.0, "mean_absolute_difference_as_percent_of_the_mean_size": 1.8, "mean_absolute_difference_in_changes_between_members_as_percent_of_their_mean_size": 17.0}, "RPBE against r²SCAN+rVV10": {"on_each_member's_sign": {"agree": 2, "disagree": 0}, "on_each_pair's_order": {"agree": 1, "disagree": 0}, "mean_difference": 0.28, "mean_absolute_difference_as_percent_of_the_mean_size": 12.8, "mean_absolute_difference_in_changes_between_members_as_percent_of_their_mean_size": 38.3}}}, {"quantity": "the atom's binding energy in the deepest minimum that was found at the opening with the sheet's atoms in their places, from the free atom (positive where it binds), in eV", "methods_and_checks": ["Plane-wave PAW DFT in our DFT code, on a neutral, free-standing sheet. r²SCAN+rVV10 (in TaS₂ and NbS₂, rev-vdW-DF2) relaxed the minima and paths, which the learned potential PET-MAD-S 1.6 proposed, and the other functionals are single points at its structures. The barriers are unchecked, as we found no measured one for a metal's passage through a known opening. Against related measurements, mostly on supported sheets or bulk crystals, r²SCAN+rVV10 missed two of our marks. Taking a top under the free atom's energy plus 0.3 eV as passable, it gave 4 of 5 reported outcomes (3 of them inferred with DFT's help), but not the only one that was blocked, Au at bilayer silica. For K on graphene it gave a binding 46% (0.46 eV) stronger, and a height just over 7% lower, than those on graphite, against marks of 25% and 7%. It met our marks on 6 bond lengths in graphene's holes (1.2% off on average; 4 are EXAFS fits of N-doped carbon powders) and on adatoms' sites and magnetism (5 of 6 right, but not Co's site). The search can miss a lower path or minimum. A second one, with other random starts and twice the effort, moved 5 of 58 random cases' barriers by over 0.1 eV: one down by 0.4 eV (53%), and four up by 8 to 14%. Another learned potential led DFT to a barrier over 0.1 eV lower in 2 of 27 (by 4 to 5%), and to such a deeper minimum in 1 of 28 (by 7% of its binding). Cells about twice as large moved 10 barriers by 0.05 eV on average (1.5% of their mean, but 45% of the smallest), and their binding energies by up to 7%, though the cases that depend most on the k-mesh weren't among them. In 4 cases VASP, on the same structures, differed by up to 0.02 eV in the barrier (at most 8%) and up to 0.13 eV in the binding energy (29% of that one)."], "members": [{"member": "no defect", "r²SCAN+rVV10": 1.8, "HSE06+rVV10": 1.51, "rev-vdW-DF2": 1.59, "RPBE": 1.11}, {"member": "one S vacancy in the upper face", "note": "In r²SCAN+rVV10 a minimum with an atom of the sheet out of its place lies 0.27 eV deeper.", "r²SCAN+rVV10": 3.01, "HSE06+rVV10": 2.67, "rev-vdW-DF2": 2.49, "RPBE": 2.04}], "agreement": {"margin": 0.1, "all methods": {"on_each_member's_sign": {"agree": 2, "disagree": 0}, "on_each_pair's_order": {"agree": 1, "disagree": 0}}, "HSE06+rVV10 against r²SCAN+rVV10": {"on_each_member's_sign": {"agree": 2, "disagree": 0}, "on_each_pair's_order": {"agree": 1, "disagree": 0}, "mean_difference": -0.315, "mean_absolute_difference_as_percent_of_the_mean_size": 13.1, "mean_absolute_difference_in_changes_between_members_as_percent_of_their_mean_size": 4.1}, "rev-vdW-DF2 against r²SCAN+rVV10": {"on_each_member's_sign": {"agree": 2, "disagree": 0}, "on_each_pair's_order": {"agree": 1, "disagree": 0}, "mean_difference": -0.365, "mean_absolute_difference_as_percent_of_the_mean_size": 15.2, "mean_absolute_difference_in_changes_between_members_as_percent_of_their_mean_size": 25.6}, "RPBE against r²SCAN+rVV10": {"on_each_member's_sign": {"agree": 2, "disagree": 0}, "on_each_pair's_order": {"agree": 1, "disagree": 0}, "mean_difference": -0.83, "mean_absolute_difference_as_percent_of_the_mean_size": 34.5, "mean_absolute_difference_in_changes_between_members_as_percent_of_their_mean_size": 23.1}}}]}